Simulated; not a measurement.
{"material": "amorphous Si₆₈Mg₃₂ oxynitride with 18% N", "family": "silicate, aluminate and oxynitride glasses", "design": {"Al": 0, "Mg": 32, "Sr": 0, "La": 0, "Y": 0, "Sc": 0, "Ta": 0, "Ti": 0, "nitrogen": 18}, "nominal_atomic_percent": {"Si": 26.76, "Mg": 12.59, "O": 49.73, "N": 10.92}, "method": "A learned potential (a NEP fitted to r²SCAN) cooled 16 melts of about 403 atoms from 4062 K at 7 K/ps in LAMMPS. Anions were kept from pairing in the melts, and any percentage of N in the name is of the anions. The densities and neighbours are the potential's, at 300 K, over the 16 that stayed amorphous. The mean coordination counts the anions around a cation, which lie within 2.7 Å of Mg and 2.1 Å of Si, or 0.1 Å more for nitrogen. The neighbours are counted in the same way. The rest are means over small cells, which the potential quenched faster. r²SCAN in the DFT code relaxed the atoms without spin, in a cell whose volume the potential had set, and HSE06 was run on the result. A gap lies between a cell's highest filled and lowest empty levels at Γ, so tail and defect states count. The formation energy is from the elements' crystals and O₂ and N₂ molecules, with no correction. The quench is many orders of magnitude faster than any real melt's, and the glass has no hydrogen or pores, so a deposited film may be denser or lighter. This composition may crystallise, unmix or lose nitrogen when it is really melted.", "check_against_measurements": {"summary": "This method's density was compared with 56 measurements on bulk silicate, aluminate and oxynitride glasses, of which 23 were new after the potential's last refit. It was 4% low on average and 11% low at worst, in the only glass with Ta, and a change between two glasses was off by 3.7% (root mean square). Only one glass had Ti, and every one with nitrogen also had Mg, Sr, Sc, Y or La. The number density is the same quantity over the known mean mass, so it has the same errors. No deposited film was compared, and nor was any gap, formation energy or coordination number.", "properties": {"density": {"bar": "met", "least_change_taken_as_resolved": "8%"}, "number density": {"bar": "met", "least_change_taken_as_resolved": "8%"}}}, "density_g_per_cm3": {"mean": 2.611, "standard_error": 0.008}, "atoms_per_nm3": {"mean": 78.372, "standard_error": 0.243}, "mean_coordination": {"mean": 4.231, "standard_error": 0.007}, "formation_energy_ev_per_atom": {"mean": -2.539, "standard_error": 0.016}, "r2scan_gap_ev": {"mean": 3.68, "standard_error": 0.136}, "hse06_gap_ev": {"mean": 4.629, "standard_error": 0.143}, "each_glass_density_g_per_cm3": [2.635, 2.641, 2.638, 2.574, 2.612, 2.543, 2.608, 2.56, 2.625, 2.641, 2.629, 2.644, 2.573, 2.636, 2.592, 2.62], "neighbours": {"Mg": {"O": {"number": 4.03, "distance_angstrom": 2.099}, "N": {"number": 0.681, "distance_angstrom": 2.189}}, "Si": {"O": {"number": 2.999, "distance_angstrom": 1.641}, "N": {"number": 1.006, "distance_angstrom": 1.72}}}, "small_cells": {"asked": 6, "relaxed": 6, "with_hse06": 6, "whose_relaxation_ended_early": 0, "with_crystalline_order": 0}, "run_times": ["a learned potential's quench at 7 K/ps in LAMMPS, 4 melts to a run, 4 runs (399 to 404 atoms): 3,985 to 4,316 s each on 4 vCPUs (AMD EPYC).", "a learned potential's quench of 6 small cells in LAMMPS (79 atoms): 214 s on 4 vCPUs (AMD EPYC).", "r²SCAN relaxation, 6 runs (79 to 81 atoms): 22 to 37 s each on 16 vCPUs (AMD EPYC).", "r²SCAN single point, 6 runs (79 to 81 atoms): 5 to 11 s each on 16 vCPUs (AMD EPYC).", "HSE06 single point, 6 runs (79 to 81 atoms): 14 to 31 s each on 16 vCPUs (AMD EPYC, Intel Xeon)."]}